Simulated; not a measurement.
{"formula": "La4PdCu3", "space_group": "Pmm2", "property": "orbital make-up of the electronic states", "method": {"name": "r²SCAN, with Löwdin's projections of the states", "program": "our DFT code", "known_error": "In our tests on 61 crystals, our DFT code and VASP agreed within 0.05 eV on a centre and 1 point on a share nine times in ten, but another choice of orbitals often changes a share by 10 to 60% of itself, and typically moves a centre by 0.1 eV, or by 0.3 for an early metal's d and 0.7 for a metal's p."}, "notes": ["Our DFT code projects the states on free atoms' orbitals, made orthogonal by Löwdin's method, and our own script averages over energy, so counts and shares are approximate.", "A shell's centre is the mean energy of the middle 80% of its filled states, over all its element's atoms, and its marks are the means around their 10% and 90% points. Its count includes its share of the bonds, so a formally empty shell has one too.", "Energies are from the Fermi level, and states are counted down to −12 eV, or −17 for La 5d. A shell may have gaps between its marks, so its centre is a mean and needn't be a level. Weight in a distant band can pull a mark far out, and the centre too.", "Densities of states are of both spins, and are converged to about 5%, except beside narrow peaks and in dips. Those at the Fermi level are averaged over about 0.1 eV, so beside a steep edge they take in its tail.", "The rest of the states lies in shells that aren't named, such as most elements' outer s, or in no orbital, as between the atoms. Most metals' empty p shells aren't projected on, so their neighbours' counts and shares take in part of that weight.", "The d shell of La is wide enough to take in part of the neighbours' states, so its weight in the filled states and at the Fermi level can be too high.", "The f shell of La is empty in the free atom, so its count is mixed in from other states, and its weight in the filled states and at the Fermi level depends much on the projection."], "caution": "The crystal's structure or ground state is in some doubt; see the notes after the results.", "structure": {"cell": {"a": 3.984, "b": 4.619, "c": 10.99}, "sites": [["La", "1a", 0, 0, 0], ["La", "1b", 0, 0.5, 0.2762], ["La", "1c", 0.5, 0, 0.5], ["La", "1d", 0.5, 0.5, 0.7748], ["Pd", "1a", 0, 0, 0.7116], ["Cu", "1b", 0, 0.5, 0.5676], ["Cu", "1c", 0.5, 0, 0.2], ["Cu", "1d", 0.5, 0.5, 0.072]], "relaxed_in": "r²SCAN", "starting_structure": "a calculated one from the Alexandria database"}, "values": {"filled_shells": {"La 5d": {"electrons_per_atom": 2.3, "centre_eV": -1.76, "lower_mark_eV": -4.0, "upper_mark_eV": -0.2}, "La 4f": {"electrons_per_atom": 0.1, "centre_eV": -1.72, "lower_mark_eV": -3.8, "upper_mark_eV": -0.1}, "Pd 4d": {"electrons_per_atom": 9.2, "centre_eV": -3.41, "lower_mark_eV": -4.1, "upper_mark_eV": -2.5}, "Cu 3d": {"electrons_per_atom": 9.7, "centre_eV": -3.2, "lower_mark_eV": -3.7, "upper_mark_eV": -2.7}}, "states_at_the_fermi_level_per_eV_per_atom": 0.83, "mean_states_per_eV_per_atom_in_ranges_from_the_fermi_level": {"−1.5 to 0 eV": 0.58, "−0.3 to 0 eV": 0.91, "0 to 0.3 eV": 0.84, "0 to 1.5 eV": 1.22}, "shares_at_the_fermi_level_percent": {"La 5d": 68, "La 4f": 7, "Cu 3d": 3, "Pd 4d": 2, "the rest": 20}, "states_at_the_fermi_level_per_eV_per_atom_of_its_element": {"La 5d": 1.14, "La 4f": 0.11, "Pd 4d": 0.13, "Cu 3d": 0.076}}, "ground_state": {"method": "r²SCAN", "program": "our DFT code", "energy_above_hull_meV_per_atom": 16, "magnetic_order": "ferromagnetic", "kind_of_order_is_decided_in_this_method": false}, "notes_on_the_results": {"notes": ["Within 1.5 eV of the Fermi level the density of states, per eV and atom and averaged over about 0.1 eV, is highest (1.66) at +1.05 eV. Within 1.5 eV of the Fermi level it is lowest (0.081) at −1.45 eV.", "The remaining notes are on the crystal's structure and ground state.", "The magnetic order is undecided, since a rougher run with opposed spins, which are slight within the atomic spheres, ended near or below parallel spins and wasn't followed up. DFT often gives a metal weak moments that the real one lacks, so this one's may not be real."]}, "run_times": {"this_property": ["Our DFT code, r²SCAN single point with density of states (8 atoms, 288 k-points, 1,428-point k-mesh for the density of states, spin-polarised): 2.9 min on 16 vCPUs (AMD EPYC)."]}}